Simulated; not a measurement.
{"formula": "Ca", "space_group": "Im-3m", "property": "dilute substitutional solute", "of": {"solute": "Cu"}, "method": {"name": "r²SCAN supercell, relaxed in a fixed cell and corrected for its strain", "program": "dft", "known_error": "In pure non-magnetic metals, plain r²SCAN missed 22 measured heats of solution by 0.13 eV on average and up to 0.5, 32 changes of volume by 0.6 Å³ and up to 3.8, with transition metals' the worst, and 18 bindings with a vacancy by 0.07 eV and up to 0.2, and all three heats at saturation were 0.3 to 0.7 eV too high."}, "notes": ["One atom of Cu took the place of one of Ca in a supercell of 54 atoms that repeats every 13.3 Å, and the atoms were relaxed in the fixed cell.", "The remaining notes are on the crystal's structure and ground state.", "A real form can lie above another if it is made at high pressure or temperature. DFT can also misrank two forms, as r²SCAN puts rutile above anatase, and hcp Co above bcc."], "caution": "Some of these results are doubtful; see the notes after them.", "values": {"replaces": "Ca", "heat_of_solution_from_its_element_eV": 0.95, "heat_of_solution_at_saturation_eV": 1.2, "change_of_volume_Å3_per_solute_atom": -44.5}, "structure": {"cell": {"a": 4.426}, "sites": [["Ca", "2a", 0, 0, 0]], "relaxed_in": "r²SCAN", "starting_structure": "a measured one from the Crystallography Open Database"}, "ground_state": {"method": "r²SCAN", "program": "dft", "energy_above_hull_meV_per_atom": 16, "magnetic_order": "none"}, "notes_on_the_results": {"notes": ["Those differ slightly, which adds to the error of any difference between the runs, and can by itself fail a check.", "With a vacancy of Ca at 4.43 Å, a check fails. One Ca lies 9.6 Å away, about as far as the supercell reaches, yet its bond to one Ca, which is 9.6 Å from the defect, goes from 4.43 to 4.15 Å. So the distortion may be that of the defect and its copies together, and a lone one's may differ. So any figure below for the binding energy is only as calculated, and doesn't count as a value.", "Its heat of solution is 0.95 eV, counted from fcc Cu (space group Fm-3m). At saturation the heat is 1.20 eV, with a chemical potential, counted from the element at 0 K, of −0.25 eV for Cu, in equilibrium with elemental Ca and solid Ca₂Cu from the Materials Project. The higher the heat at saturation, the less dissolves.", "Relaxing moves the nearest atoms: 14 Ca by between 0.46 Å inwards and 0.15 Å outwards. The Cu stays on the site, and as nearest neighbours has 14 Ca at 3.37 to 4.58 Å. By the cell's stress and the host's bulk modulus, each atom of Cu would shrink the crystal by 44.5 Å³, or 103% of a mean atom's volume. For the fixed cell's strain, 0.03 eV has been taken off its energy there. For a large misfit, larger cells changed the heats by up to 0.2 eV in our three tests, and may change them by more. One Ca lies 11.5 Å away, about as far as the supercell reaches, yet its bond to one Ca, which is 7.7 Å from the defect, goes from 3.83 to 3.97 Å. So the distortion may be that of the defect and its copies together, and a lone one's may differ. The Cu has next to no moment.", "Its binding energy with a vacancy of Ca at 4.43 Å is 0.98 eV, so they attract. There the Cu moves 0.05 Å towards the empty site. With other neighbours it is 0.04 eV for Ca at 3.83 Å. Each is counted from the solute and the vacancy in cells of their own, with every cell corrected for its strain. The binding of 0.98 eV is counted from cells with net moments of 0.2 μB for the pair, 0.0 for the lone vacancy and 0.0 for the lone Cu, which the real crystal may lack.", "No site between the atoms was calculated. Each cell was relaxed again after the Cu, or a lone vacancy's neighbour, had been pushed 0.3 Å off its place, so that no symmetry could hold it. That lowered the cell's energy by 0.39 eV for the pair with a vacancy of Ca at 4.43 Å, and the results above are for that form. A lower form may still have been missed. Zero-point motion and the entropy of vibrations are left out.", "The remaining notes are on the crystal's structure and ground state.", "Another structure of this formula, a measured one (COD 9011033) in space group Fm-3m, lies 16 meV per atom below the crystal."]}, "run_times": {"this_property": ["Choice of a supercell: 3 s on 16 vCPUs (Intel Xeon).", "r²SCAN single point, 3 runs (1 atom, 2,916 k-points): 5 to 8 s each on 4 vCPUs (Intel Xeon), summing to 21 s.", "r²SCAN single point, 9 runs: from 29 s (53 atoms, 54 k-points) to 11 min (53 atoms, 54 k-points, spin-polarised) on 16 vCPUs, summing to 31 min.", "r²SCAN single point (53 atoms, 54 k-points, spin-polarised): 56 min on 32 vCPUs (Intel Xeon).", "r²SCAN relaxation in a fixed cell, 15 runs (2×2×2 k-mesh): from 14 s (53 atoms, 4 steps) to 11 min (53 atoms, spin-polarised, 8 steps) on 16 vCPUs, summing to 34 min.", "r²SCAN single point (53 atoms, 2×2×2 k-mesh, spin-polarised): 17 min on 16 vCPUs (Intel Xeon).", "Together these used 52 vCPU-hours.", "Its runs, timed or not, include those on the perfect crystal, but not any shared ones behind its elements' energies and its competing phases."]}}